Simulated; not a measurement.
{"formula": "Sn3Sb4", "space_group": "P-43m", "property": "refractive index and optical absorption", "method": {"name": "r²SCAN+rVV10 by independent particles, moved to HSE06's gap, without excitons, local fields, phonons or spin–orbit coupling", "program": "dft", "known_error": "In our tests on 54 crystals with direct gaps over 1.2 eV, it missed the refractive index measured below the gap by 3% on average, while Abbe numbers were about a quarter too high, and absorption near the edge was often only half the measured."}, "notes": ["If p, d or f levels of Sb form a band edge, spin–orbit coupling mixes them, which can brighten a weak or forbidden transition, though not one that parity forbids.", "The remaining notes are on the crystal's structure and ground state.", "The ground state's two gaps alone don't show whether spin–orbit coupling has inverted the bands."], "caution": "Some of these results are doubtful; see the notes after them.", "structure": {"cell": {"a": 6.211}, "sites": [["Sn", "3c", 0, 0.5, 0.5], ["Sb", "4e", 0.2126, 0.2126, 0.2126]], "relaxed_in": "r²SCAN+rVV10", "starting_structure": "a calculated one from the Alexandria database"}, "values": {"refractive_index_at_long_wavelengths": 4.51, "electronic_permittivity": 20.3, "refractive_index_at_589_nm": 4.88, "abbe_number": null, "onset_of_direct_absorption_at_1_per_μm_eV": 0.59, "onset_above_band_gap_eV": 0.25, "onset_of_direct_absorption_at_10_per_μm_eV": 1.31, "direct_absorption_at_589_nm_per_μm": 53, "efficiency_of_an_ideal_solar_cell_0.5_μm_thick_by_direct_absorption_percent": 5.7}, "ground_state": {"method": "r²SCAN+rVV10", "program": "dft", "energy_above_hull_meV_per_atom": 49, "magnetic_order": "none"}, "notes_on_the_results": {"notes": ["Every transition is moved up by 0.20 eV, which makes the least direct gap 0.42 eV, as in HSE06. The band gap in HSE06 is 0.33 eV, and without phonons nothing is absorbed between the two.", "The transition across r²SCAN+rVV10's least direct gap, at Γ, is forbidden or nearly so: its Kane energy 2|p|²/m is under 0.01 eV. The first transition at that point whose mean Kane energy is 1 eV or more lies 0.62 eV higher.", "Up to 7 eV, the mean ε₂, smoothed by 0.1 eV, has peaks of 24 at 2.2 eV and 24 at 2.9 eV.", "Light of 589 nm lies above the direct gap, so the index there is the real part of a complex one, which we haven't tested and which can change fast with the wavelength. The index doesn't rise from 656 nm to 486, where it is 4.94 and 3.90, so it has no Abbe number.", "Sunlight (AM1.5G) offers 68.3 mA/cm² above the band gap of 0.33 eV, of which a film 500 nm thick on a mirror, with no reflection at its front, absorbs 60.9 by direct transitions. With only the radiative loss of a perfect absorber with that gap, a film's efficiency would be 5.7%.", "Spin–orbit coupling, which is left out, narrows the least direct gap by 0.16 eV, and may move the onsets by as much. A solar cell's efficiency could be far from this one.", "Spin–orbit coupling may invert these bands, which would make this spectrum's edge false.", "The onsets share the error of HSE06's gap. In our tests on 27 semiconductors to which it gave under 1 eV, HSE06 missed the measured gap by 0.2 eV on average.", "The remaining notes are on the crystal's structure and ground state.", "In r²SCAN+rVV10, a gap as narrow as this crystal's is often half the real one, or less."]}, "run_times": {"this_property": ["HSE06 single point with band energies, 2 runs (7 atoms, 54 k-points, bands at 2 k-points): 18 to 21 s each on 16 vCPUs (AMD EPYC).", "r²SCAN+rVV10 single point with independent-particle optics (7 atoms, 128 k-points, 93 bands, k·p interpolation between the k-points): 47 s on 4 vCPUs (Intel Xeon).", "r²SCAN+rVV10 single point with independent-particle optics (7 atoms, 128 k-points, 1 k-point for the optics, 10 empty bands): 13 s on 4 vCPUs (AMD EPYC).", "Together these used 14 vCPU-minutes."]}}